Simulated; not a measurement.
{"formula": "CaPb2UO6", "space_group": "P2_1/c", "property": "surface energy and band edges", "of": {"face": "(0 1 0)", "termination": "O, with O at 0.64 Å beneath it as cut"}, "method": {"name": "r²SCAN on a slab, with HSE06 for the band edges that are marked so", "program": "dft", "known_error": "In our tests on ten faces, ionisation energies were on average 0.4 eV off in HSE06 and 0.8 in r²SCAN, and up to 1.1 and 1.7 too low (MgO), and seven faces' affinities 0.3 and 0.4 eV off on average, and up to 0.9 and 1.2; the surface energy is untested."}, "notes": ["The cut isn't flat, but goes round some atoms.", "The cut breaks 7.8 Ca–O (2.33 to 2.41 Å) and 3.9 Pb–O (2.57 Å) bonds per nm², besides 3.9 Pb–O (2.78 Å) contacts, for the two new faces together.", "The slab is bare and stoichiometric. A learned potential (PET-OMat) chose its cut and starting positions, from which r²SCAN relaxed it, with its middle held. A reconstruction may have been missed.", "The remaining notes are on the crystal's structure and ground state.", "Where empty 5f levels set the gap, that in r²SCAN can be far narrower than a hybrid functional's, and we haven't tested it against measurement.", "With spin–orbit coupling a gap in r²SCAN is usually too narrow, so it needn't be nearer the real one than the gap without."], "values": {"surface_energy_J_per_m2": 0.63, "ionisation_energy_eV": 5.87, "electron_affinity_eV": 3.96, "ionisation_energy_hse06_eV": 6.38, "electron_affinity_hse06_eV": 3.09, "gap_at_face_eV": 1.91, "tensile_surface_stress_averaged_over_directions_N_per_m": 0.0, "outer_atoms_move_out_from_slab_middle_A": {"O": -0.15}}, "structure": {"cell": {"a": 5.872, "b": 6.17, "c": 10.459, "beta": 123.87}, "sites": [["Ca", "2a", 0, 0, 0], ["Pb", "4e", 0.2437, 0.0493, 0.731], ["U", "2d", 0.5, 0, 0.5], ["O", "4e", 0.1674, 0.1692, 0.4771], ["O", "4e", 0.279, 0.727, 0.4518], ["O", "4e", 0.355, 0.0441, 0.2601]], "relaxed_in": "r²SCAN", "starting_structure": "a calculated one from the Materials Project", "slab": {"atoms": 60, "thickness_A": 18.5, "surface_cell": {"a": 5.87, "b": 8.68, "gamma": 90.3}}}, "ground_state": {"method": "r²SCAN", "program": "dft", "energy_above_hull_meV_per_atom": 61, "magnetic_order": "none"}, "notes_on_the_results": {"notes": ["The band edges in HSE06 rest on its gap for the crystal, of 3.29 eV. Spin–orbit coupling, which is left out, may narrow this gap, as it does those of UO₃'s forms by 0.4 to 1.0 eV (Wei et al., 2025). Without it, HSE06's gaps for four of those are 0.3 to 1.3 eV wider than the measured ones.", "The values leave out spin–orbit coupling, which takes the crystal's gap from 1.91 to 1.69 eV, and can move both band edges."]}, "run_times": {"this_property": ["The learned potential PET-OMat, first guess at the structure, which DFT may not use (20 atoms): 6 s on 4 vCPUs (AMD EPYC).", "The learned potential PET-OMat, screening and relaxations of candidate slabs, 4 runs (at most 128 atoms): from 82 s (1 face) to 11 min (14 faces) on 16 vCPUs, summing to 18 min.", "r²SCAN relaxation in a fixed cell, 6 runs (cell with vacuum): from 19 s (40 atoms, 6 k-points, 8 steps) to 71 s (60 atoms, 6 k-points, 10 steps) on 16 vCPUs, summing to 5.3 min.", "r²SCAN single point, 6 runs (cell with vacuum): from 36 s (40 atoms, 16 k-points) to 83 s (60 atoms, 12 k-points) on 16 vCPUs (Intel Xeon), summing to 6.0 min.", "r²SCAN single point, 6 runs: from 15 s (20 atoms, 48 k-points) to 80 s (40 atoms, 6 k-points, cell with vacuum) on 4 vCPUs (Intel Xeon), summing to 4.4 min.", "r²SCAN single point with band energies, 3 runs (60 atoms, cell with vacuum): from 91 s (12 k-points, bands at 16 k-points) to 2.7 min (12 k-points, bands at 29 k-points) on 16 vCPUs (Intel Xeon), summing to 6.5 min.", "r²SCAN single point with band energies, 2 runs (20 atoms, bands at 1 k-point): 7 s (24 k-points) and 26 s (36 k-points) on 4 vCPUs.", "HSE06 single point with band energies (20 atoms, 36 k-points, bands at 3 k-points): 3.4 min on 16 vCPUs (Intel Xeon).", "HSE06 single point, 3 runs (40 atoms, cell with vacuum): from 11 min (6 k-points) to 20 min (4 k-points) on 16 vCPUs (Intel Xeon), summing to 45 min.", "Together these used 23 vCPU-hours.", "These runs were for 3 cuts of its faces together."]}}